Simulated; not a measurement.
{"formula": "RbKNpBr6", "space_group": "P-31c", "property": "Mössbauer parameters", "of": {"nucleus": "237Np"}, "method": {"name": "r²SCAN", "program": "dft", "known_error": "In our tests its isomer shifts missed 6 measured ones by 6 mm/s on average, of a range of 92."}, "notes": ["The parameters are for atoms at rest. They are calculated with harder PAW data than usual. Velocities are for the γ ray of 59.54 keV. They are calculated without the U, on the structure and in the magnetic order that r²SCAN+U gave. The coupling is eQVzz, for the ground level's tabulated quadrupole moment Q of +3886 mb (Stone, IAEA, INDC(NDS)-0833, 2021).", "The isomer shift is against NpAl₂, from the density at the nucleus by a straight line that is fitted to the measured shifts of 6 sites. So few sites, of which only one is in a metal, make the known error itself unsure. The one of Np(VI) was missed by 16 mm/s when it was left out of the fit. We haven't compared this nucleus's calculated couplings with measured ones.", "Spin–orbit coupling is left out, which can move the gradients at and beside Np. In our tests it moved some heavy elements' by next to nothing, and Bi's in Bi₂Se₃ by over half.", "The gradients are those of the magnetic state, whose order, uneven filling of the orbitals or slight distortion can give a site a gradient or an asymmetry that the structure's symmetry forbids.", "The remaining notes are on the crystal's structure and ground state.", "The ground state's moments on neptunium are the spins alone, without the orbital moments that spin–orbit coupling brings. The real moments on neptunium, and their order, may be quite different, or they may vanish.", "With spin–orbit coupling a gap in r²SCAN+U is usually too narrow, so it needn't be nearer the real one than the gap without.", "r²SCAN+U can choose the wrong magnetic order, or give one to a crystal that really has none."], "caution": "The crystal's structure or ground state is in some doubt; see the notes after the results.", "values": {"sites": {"Np": {"isomer_shift_mm_per_s": -2, "quadrupole_coupling_mm_per_s": null}}}, "structure": {"cell": {"a": 8.069, "c": 13.509}, "sites": [["Rb", "2b", 0, 0, 0], ["K", "2c", "1/3", "2/3", 0.25], ["Np", "2d", "2/3", "1/3", 0.25], ["Br", "12i", 0.048, 0.3895, 0.6315]], "relaxed_in": "r²SCAN+U (U = 1 eV on Np)", "starting_structure": "a calculated one from the Alexandria database"}, "ground_state": {"method": "r²SCAN+U", "program": "dft", "energy_above_hull_meV_per_atom": 29, "magnetic_order": "ferromagnetic", "kind_of_order_is_decided_in_this_method": false}, "notes_on_the_results": {"notes": ["At Np the calculation gives a quadrupole coupling eQVzz of +1.39 mm/s, from Vzz = +0.71 along c and η = 0, with Vzz in 10²¹ V/m².", "No quadrupole coupling is given as a value, since the f shell may be partly filled, and this calculation can't be relied on for which of its orbitals are filled.", "No hyperfine field is given, since at Np it usually comes mostly from the 5f electrons' orbital moment, which needs spin–orbit coupling.", "The remaining notes are on the crystal's structure and ground state.", "The magnetic order is undecided, since the lowest states are too close to rank with confidence. The spins lie 8.1 Å or more apart and hardly couple, so they would be paramagnetic at all but the lowest temperatures.", "The gap depends on the order: in r²SCAN+U and on the same k-points, another state, with opposed spins and no net moment, has a gap that is 0.12 eV wider.", "The electrons with a U may settle in several states, and this is the lowest that a search found in this cell."]}, "run_times": {"this_property": ["r²SCAN single point (18 atoms, 18 k-points, spin-polarised): 78 s on 4 vCPUs (Intel Xeon).", "r²SCAN single point (18 atoms, 75 k-points, spin-polarised): 46 s on 16 vCPUs (Intel Xeon).", "r²SCAN single point with electric field gradients (18 atoms, 75 k-points, spin-polarised, 800 eV cutoff): 2.4 min on 16 vCPUs (Intel Xeon).", "Together these used 56 vCPU-minutes."]}}